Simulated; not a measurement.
{"formula": "BaCu2P2S6", "space_group": "P-1", "property": "band gap under pressure", "method": {"name": "r²SCAN, from cells of slightly less and more volume with the shape and atoms relaxed, at 0 K", "program": "dft", "known_error": "In our tests of r²SCAN on nine mostly stiff crystals without moments, the gap's dE/d ln V was on average 1.0 eV from the measured one and its dE/dP 7 meV per GPa, though a soft crystal's error per GPa can be many times that."}, "notes": ["The remaining notes are on the crystal's structure and ground state.", "r²SCAN puts Cu's and Ag's filled d levels too high, so such a compound's gap is typically 0.6 to 1.1 eV too narrow, and can close."], "caution": "Some of these results are doubtful; see the notes after them.", "structure": {"cell": {"a": 6.139, "b": 6.161, "c": 8.112, "alpha": 70.87, "beta": 80.43, "gamma": 62.43}, "sites": [["Ba", "1a", 0, 0, 0], ["Cu", "2i", 0.2182, 0.0914, 0.3797], ["P", "2i", 0.4997, 0.5032, 0.3581], ["S", "2i", 0.195, 0.8228, 0.6596], ["S", "2i", 0.1921, 0.4873, 0.3172], ["S", "2i", 0.4969, 0.8434, 0.2115]], "relaxed_in": "r²SCAN", "starting_structure": "a calculated one from the Alexandria database"}, "values": {"gap_slope_with_pressure_meV_per_GPa": 20.1, "gap_slope_with_log_volume_eV": -0.72, "least_direct_gap_slope_with_log_volume_eV": -0.86, "hydrostatic_bulk_modulus_GPa": 36.1}, "ground_state": {"method": "r²SCAN", "program": "dft", "energy_above_hull_meV_per_atom": 77, "band_gap_eV": 2.05, "magnetic_order": "none"}, "notes_on_the_results": {"notes": ["With 2% less and more volume (steps of 0.02 in ln V), and the shape and atoms relaxed, the pressure changes by +0.76 and −0.68 GPa, which is a bulk modulus of 36.1 GPa. Each 1% of volume changes a by 0.47%, b by 0.28% and c by 0.38%, and the angles too.", "The r²SCAN gap changes by +12 meV when squeezed and by −17 meV when stretched, so dE/d ln V is −0.72 eV and dE/dP is 20.1 meV per GPa.", "The least direct gap changes by +18 meV when squeezed and by −16 meV when stretched, so its dE/d ln V is −0.86 eV and its dE/dP is 23.8 meV per GPa.", "A slope of under 1 eV in the volume is within the method's error, so even its sign is unsure."]}, "run_times": {"this_property": ["r²SCAN relaxation in a fixed cell, 11 runs (11 atoms, 144 k-points): from 11 s (1 step) to 28 s (5 steps) on 16 vCPUs, summing to 3.7 min.", "r²SCAN single point with band energies, 3 runs (11 atoms): from 8 s (40 k-points, bands at 96 k-points) to 10 s (48 k-points, bands at 97 k-points) on 16 vCPUs, summing to 27 s.", "Together these used 67 vCPU-minutes."]}}